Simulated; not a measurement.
{"conductor": "WSi2 (C11b)", "space_group": "I4/mmm (139)", "shape": "a free-standing (110) film", "atoms_in_the_bare_cut's_repeat": "W3Si6", "nominal_thickness_nm_at_r²SCAN's_lattice": 0.68, "series": ["The (110) films of WSi2 (C11b)", "Conductors' bare films of about 0.7 nm in thickness"], "about": "The ballistic conductance counts the channels that are open along the current, with the atoms at rest. It's the most that this perfect periodic structure could pass, with ideal contacts, and isn't a resistivity: a real line conducts far less once it's longer than a mean free path, and roughness can scatter its surface's states most.", "method": "Plane-wave PAW DFT in VASP, in r²SCAN, PBEsol, RPBE and PBEsol+SOC, at 450 eV, with the datasets Si and W_sv, about 15 Å of vacuum and no dipole correction. The structure is r²SCAN's, and in PBEsol and RPBE it's scaled evenly to that method's own bulk volume, without being relaxed again. PBEsol+SOC adds spin–orbit coupling to PBEsol's converged potential, without further self-consistency. The self-consistent run, which gives the work function, has a Gaussian smearing of 0.06 eV, and k-points that span 60 Å or more. In its fixed potential we took the bands and their slopes at 1696 k-points in r²SCAN, on a mesh that is 3 times as fine near the Fermi level. Our own script then continued each level linearly across its cell of that mesh, found the chemical potential at 300 K, and averaged the number of open channels over the electrons' energies. The bulk's values are calculated likewise, along the same direction. The nominal thickness is that of a layer that holds the conductor's atoms at the bulk's mean volume for an atom. The excess energy is at 0 K, over as much of the bulk crystal as its atoms make. 1 fΩ m² is 10⁻¹⁵ Ω m², and one quantum is 77.5 µS.", "structure_found_by": "It's a flat cut through the crystal. It keeps r²SCAN's bulk lattice along its plane, in the shortest repeat. PBEsol relaxed all its atoms, both as cut and from a shaken start with no symmetry. The shaken one ended no lower, to within 5 meV, so r²SCAN then relaxed the other. Longer repeats and other packings weren't searched, so it needn't be the lowest form, and a real film might reconstruct or break up. r²SCAN's relaxation has 0.1 eV of smearing, and k-points that span 40 Å or more. With those it also tried a start with parallel moments and one with mixed signs. No moment of 0.1 μB stayed that lowers the cell by 3 meV, so the final runs start with no spin.", "tests": "Our sums gave free electrons' exact conductance within 1% in one, two and three dimensions, but they can miscount at a node or a small gap, usually upwards, unless the mesh there is very fine. Several metals' bulk conductances are within about 1% of those that a second code, our DFT code, gave by another method, and CoSi's and CuAl2's within 3%. A finer mesh moved most tested bulks' by at most about 1%. In seven films, of Cu, Ru, Mo, NiAl, MoP, CoSi and NbAs, a cutoff of 600 eV, 5 Å more vacuum, denser k-points or a finer mesh for the bands moved r²SCAN's conductance by at most 1.1%, its excess energy by 0.4% and its work function by 0.03 eV (0.7%). ", "lab_check": "The conductance hasn't been checked against measurements. The work functions missed our check, on 24 clean faces of ten elements, in films of 1.5 nm or more, against Derry, Kern and Worth's recommended values (as arXiv:1902.07811 quotes them). On average r²SCAN's were 0.28 eV (5.9%) off, PBEsol's 0.20 eV (4.2%) and RPBE's 0.41 eV (8.7%), mostly too low, where our mark was 5%. Their changes between faces were 38 to 43% off, against a mark of 35%, though about 89% had the right sign.", "results": {"r²SCAN": {"ballistic_conductance_along": {"[1-1-1]": {"in_quanta_of_2e2_over_h_per_nm_of_width": 7.05, "per_area_of_the_cross_section_per_fOhm_m2": 0.801, "the_bulk's_per_fOhm_m2": 0.152, "over_the_bulk's": 5.26, "quanta_with_the_chemical_potential_shifted_by_eV": {"-0.2": 9.19, "-0.1": 8.57, "+0.1": 4.87, "+0.2": 3.59}, "conductivity_over_the_bulk's_if_all_states_had_one_lifetime": 2.69}, "[1-10]": {"in_quanta_of_2e2_over_h_per_nm_of_width": 6.96, "per_area_of_the_cross_section_per_fOhm_m2": 0.791, "the_bulk's_per_fOhm_m2": 0.131, "over_the_bulk's": 6.04, "quanta_with_the_chemical_potential_shifted_by_eV": {"-0.2": 8.47, "-0.1": 8.21, "+0.1": 5.07, "+0.2": 3.99}, "conductivity_over_the_bulk's_if_all_states_had_one_lifetime": 3.59}}, "density_of_states_at_the_chemical_potential_per_eV_and_atom_of_the_conductor": 0.799, "the_bulk's_density_of_states": 0.0638, "work_function_eV": 4.3, "excess_energy_eV_per_atom": 0.594, "excess_energy_per_nominal_surface_J_m2": 2.41}, "PBEsol": {"lengths_scaled_by": 0.9988, "ballistic_conductance_along": {"[1-1-1]": {"in_quanta_of_2e2_over_h_per_nm_of_width": 7.36, "per_area_of_the_cross_section_per_fOhm_m2": 0.837, "the_bulk's_per_fOhm_m2": 0.168, "over_the_bulk's": 4.99, "quanta_with_the_chemical_potential_shifted_by_eV": {"-0.2": 9.22, "-0.1": 8.65, "+0.1": 4.99, "+0.2": 3.73}, "conductivity_over_the_bulk's_if_all_states_had_one_lifetime": 2.57}, "[1-10]": {"in_quanta_of_2e2_over_h_per_nm_of_width": 7.27, "per_area_of_the_cross_section_per_fOhm_m2": 0.827, "the_bulk's_per_fOhm_m2": 0.138, "over_the_bulk's": 6.02, "quanta_with_the_chemical_potential_shifted_by_eV": {"-0.2": 8.41, "-0.1": 8.2, "+0.1": 5.16, "+0.2": 4.26}, "conductivity_over_the_bulk's_if_all_states_had_one_lifetime": 3.5}}, "density_of_states_at_the_chemical_potential_per_eV_and_atom_of_the_conductor": 0.881, "the_bulk's_density_of_states": 0.073, "work_function_eV": 4.37, "excess_energy_eV_per_atom": 0.623, "excess_energy_per_nominal_surface_J_m2": 2.54}, "RPBE": {"lengths_scaled_by": 1.0097, "ballistic_conductance_along": {"[1-1-1]": {"in_quanta_of_2e2_over_h_per_nm_of_width": 7.26, "per_area_of_the_cross_section_per_fOhm_m2": 0.817, "the_bulk's_per_fOhm_m2": 0.159, "over_the_bulk's": 5.13, "quanta_with_the_chemical_potential_shifted_by_eV": {"-0.2": 9.14, "-0.1": 8.59, "+0.1": 4.93, "+0.2": 3.63}, "conductivity_over_the_bulk's_if_all_states_had_one_lifetime": 2.56}, "[1-10]": {"in_quanta_of_2e2_over_h_per_nm_of_width": 7.26, "per_area_of_the_cross_section_per_fOhm_m2": 0.817, "the_bulk's_per_fOhm_m2": 0.133, "over_the_bulk's": 6.15, "quanta_with_the_chemical_potential_shifted_by_eV": {"-0.2": 8.3, "-0.1": 8.12, "+0.1": 4.99, "+0.2": 3.87}, "conductivity_over_the_bulk's_if_all_states_had_one_lifetime": 3.46}}, "density_of_states_at_the_chemical_potential_per_eV_and_atom_of_the_conductor": 0.925, "the_bulk's_density_of_states": 0.0739, "work_function_eV": 4.19, "excess_energy_eV_per_atom": 0.53, "excess_energy_per_nominal_surface_J_m2": 2.11}, "PBEsol+SOC": {"lengths_scaled_by": 0.9988, "ballistic_conductance_along": {"[1-1-1]": {"in_quanta_of_2e2_over_h_per_nm_of_width": 6.75, "per_area_of_the_cross_section_per_fOhm_m2": 0.768, "the_bulk's_per_fOhm_m2": 0.164, "over_the_bulk's": 4.69, "quanta_with_the_chemical_potential_shifted_by_eV": {"-0.2": 8.3, "-0.1": 8.17, "+0.1": 4.54, "+0.2": 3.43}, "conductivity_over_the_bulk's_if_all_states_had_one_lifetime": 2.25}, "[1-10]": {"in_quanta_of_2e2_over_h_per_nm_of_width": 6.45, "per_area_of_the_cross_section_per_fOhm_m2": 0.734, "the_bulk's_per_fOhm_m2": 0.132, "over_the_bulk's": 5.56, "quanta_with_the_chemical_potential_shifted_by_eV": {"-0.2": 7.32, "-0.1": 7.7, "+0.1": 4.5, "+0.2": 3.87}, "conductivity_over_the_bulk's_if_all_states_had_one_lifetime": 2.82}}, "density_of_states_at_the_chemical_potential_per_eV_and_atom_of_the_conductor": 0.874, "the_bulk's_density_of_states": 0.073}}, "agreement_on_the_conductance_per_area": {"[1-1-1]": {"range_across_methods_as_percent_of_their_mean": 9, "it_is": "above the bulk's in every method"}, "[1-10]": {"range_across_methods_as_percent_of_their_mean": 12, "it_is": "above the bulk's in every method"}}, "inside_the_film": {"about": "In r²SCAN. The shares of the conductance along [1-1-1] weigh each state by its projections on the atoms' spheres, which favour d orbitals.", "layers": 3, "spacings_of_the_top_layers_in_the_bulk_and_here_A": [[2.273, 2.259], [2.273, 2.259]], "percent_of_the_conductance_by_layer_from_the_top": [["WSi2", 40.0], ["WSi2", 19.9], ["WSi2", 40.0]]}, "structure_in_r²SCAN": {"repeat_A": [[4.5148, 0.0, 0.0], [2.227, 3.9273, 0.0]], "currents'_directions": {"[1-1-1]": [1.0, 0.0, 0.0], "[1-10]": [0.503, -0.864, 0.0]}, "atoms_A": [["Si", 4.464, 2.601, 7.437], ["Si", 2.277, 1.327, 7.437], ["W", 0.0, 0.0, 7.6], ["Si", 1.114, 0.649, 9.75], ["Si", 5.628, 3.279, 9.75], ["W", 3.371, 1.964, 9.75], ["Si", 4.464, 2.601, 12.063], ["Si", 2.277, 1.327, 12.063], ["W", 0.0, 0.0, 11.9]]}, "run_times": ["r²SCAN relaxation of a bulk crystal, in VASP, 2 runs (3 atoms): 59 to 133 s each on 16 vCPUs (AMD EPYC, Intel Xeon).", "r²SCAN bands of a bulk crystal, in VASP (3 atoms): 1,541 s on 32 vCPUs (Intel Xeon).", "PBEsol relaxation of a bulk crystal, in VASP, 2 runs (3 atoms): 16 to 63 s each on 16 vCPUs (AMD EPYC, Intel Xeon).", "PBEsol bands of a bulk crystal, in VASP (3 atoms): 377 s on 32 vCPUs (Intel Xeon).", "RPBE relaxation of a bulk crystal, in VASP, 2 runs (3 atoms): 25 to 100 s each on 16 vCPUs (AMD EPYC, Intel Xeon).", "RPBE bands of a bulk crystal, in VASP (3 atoms): 729 s on 32 vCPUs (AMD EPYC).", "PBEsol bands with spin–orbit coupling of a bulk crystal, in VASP (3 atoms): 2,118 s on 32 vCPUs (Intel Xeon).", "PBEsol relaxation of a film, in VASP, 2 runs (9 atoms): 116 to 375 s each on 16 vCPUs (AMD EPYC).", "r²SCAN relaxation of a film, in VASP (9 atoms): 307 s on 16 vCPUs (Intel Xeon).", "r²SCAN single point of a film, in VASP, 2 runs (9 atoms): 262 to 323 s each on 16 vCPUs (AMD EPYC).", "r²SCAN bands of a film, in VASP (9 atoms): 17,729 s on 16 vCPUs (AMD EPYC).", "r²SCAN single point of a bulk crystal, in VASP (3 atoms): 194 s on 16 vCPUs (AMD EPYC).", "PBEsol bands of a film, in VASP (9 atoms): 3,170 s on 16 vCPUs (AMD EPYC).", "PBEsol single point of a bulk crystal, in VASP (3 atoms): 129 s on 16 vCPUs (Intel Xeon).", "RPBE bands of a film, in VASP (9 atoms): 3,091 s on 16 vCPUs (AMD EPYC).", "RPBE single point of a bulk crystal, in VASP (3 atoms): 82 s on 16 vCPUs (Intel Xeon).", "PBEsol bands with spin–orbit coupling of a film, in VASP (9 atoms): 15,451 s on 16 vCPUs (Intel Xeon)."]}